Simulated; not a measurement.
{"title": "C₂H₄(g) → C₂H₄*, at a bare C atom on otherwise H-covered diamond(110)", "sort": "addition to dangling bonds", "process": "epitaxy on diamond from the vapour, or its doping, pretreatment or contamination", "equation": "C₂H₄(g) → C₂H₄*", "surface": "H-covered diamond(110): unreconstructed. Each dangling bond bears H, except at the reacting site. The site is two bonded surface atoms (C and C), of which the first bears nothing and the second H. The step takes place at the first of those two atoms. What it costs to uncover a site isn't counted. In the equation, * marks a group on the surface.", "molecules": ["ethylene"], "series": [{"series": "addition to dangling bonds, as the face changes (reaction: C₂H₄(g) → C₂H₄*; crystal: diamond; cover of the other sites: H; other atom's group: H; at a bare C atom)", "what_changes": "the face", "here": "(110)"}, {"series": "addition to dangling bonds, as the reaction changes (crystal: diamond; face: (110); cover of the other sites: H; other atom's group: H; at a bare C atom)", "what_changes": "the reaction", "here": "C₂H₄(g) → C₂H₄*"}], "method": {"slab": "The slab has 4 atomic layers, and was built at the bulk's r²SCAN+rVV10 lattice constants. Its lowest layer is held, as is the underside's ending of H. The top's reconstruction and cover were chosen, and weren't tested against others. For this record DFT relaxed all but the 48 held atoms of the slab's 143 (C₉₆H₄₇), in a periodic cell of 10.06 by 10.67 Å at 90° (1.07 nm²) that is 22.5 Å high.", "dft": "Plane-wave PAW DFT in our DFT code, with a cutoff of 510 eV (around which the plane waves fade out), a 2×2 mesh of k-points shifted from Γ by 0.5 and 0.5 of a step, Gaussian smearing of 0.02 eV and a dipole correction. Each gas is one molecule in a box, at the same cutoff. Structures were converged on r²SCAN+rVV10's own forces, to 0.03 eV/Å unless a doubt says otherwise, by our optimiser, in which a learned potential only chooses the next point. Each energy is then a single point with a search for lower electronic states, magnetic ones included. The values in HSE06-D3(BJ), rev-vdW-DF2, RPBE and ωB97M-V are such single points on r²SCAN+rVV10's structures, and not those methods' own minima or saddles. RPBE has no dispersion term, so can put a state that dispersion binds, as it does a large adsorbed molecule, far too high.", "search": "Paths were searched with the potential PET-MAD (PET-MAD-S 1.6, learned from r²SCAN without spin), with D3(BJ) added. From 1 choice of reacting atoms it relaxed 97 poses with the bonds half made, tried to climb from 3 of them to saddles, and drove the bonds from 10 other starts, and found 11 paths, repeats included. 2 of the lowest paths were then tried in DFT. The record gives one that runs downhill from the gas if there is one, and otherwise the lowest, preferring those without side reactions. Each saddle has a negative curvature in DFT, and was followed down on both sides. A lower path, or another reaction altogether, may exist. Any barrier between the gas and the path's start wasn't searched for in DFT.", "clusters": "A value “on a cluster” is the slab's in ωB97M-V, plus the named method's less ωB97M-V's on C6H13, which is cut from each structure around the reacting atoms, with H on its 7 cut bonds. A gas is its own cluster. Those runs are our DFT code's, all-electron and scalar-relativistic, with the functionals in x2c-TZVPPall with added diffuse functions, and with no counterpoise correction. CCSD(T) is on restricted Hartree–Fock orbitals, with a frozen core and frozen natural orbitals, in x2c-TZVPPall, and MP2 adds the step to x2c-QZVPPall with diffuse functions, without extrapolating. Whatever the cluster leaves out, such as most of a molecule's binding by dispersion, stays the hybrid's. As a test of the cut, the change from r²SCAN+rVV10 to ωB97M-V in the barrier differs by 0.02 eV between cluster and slab, or 4% of that value.", "zero_point_terms": "They are harmonic, from the vibrations of 12 atoms at and around the reacting bonds, with all the others held. Each is for r²SCAN+rVV10's own states, and needn't suit a method whose value is between others.", "warnings": "The optimiser's points go through the program's interface for dynamics, which can warn of a trajectory's energy whenever the search jumps to an unrelated structure. A real change of electronic state at a given structure shows against its single point, and is then listed as a doubt."}, "known_errors": ["This sort of step missed our check against measurements. Against the measured activation energy of acetylene's sticking on Si(001), with zero-point terms added and the lowest of our mechanisms, r²SCAN+rVV10 was 0.50 eV too low (311% of its size). On the same structures the error was 0.48 eV (302%) in HSE06-D3(BJ), 0.41 eV (255%) in rev-vdW-DF2, 0.01 eV (6%) in RPBE. An apparent activation energy of sticking is only a rough measure of the saddle's energy from the gas.", "In 94 random steps of this kind, a second search with two to four times the tries found a path more than 0.1 eV lower, or one with no barrier, in 6, where barriers averaged 1.0 eV. Six slower ones hadn't ended, and neither search can find a mechanism that wasn't among its routes.", "On our structures, mostly of non-metals, VASP's single points repeated 133 of r²SCAN+rVV10's barriers to 0.008 eV on average (1% of their mean size), and 159 reaction energies to 0.012 eV (1%). A finer k-mesh moved such values by under 0.01 eV on average (under 1%), and by 0.17 eV at most.", "Energies are electronic ones, extrapolated to no smearing, with no zero-point, thermal or entropy terms and no spin–orbit coupling. They hold for this slab and coverage, and the slab's size wasn't varied for this case."], "reacting_bonds": {"site_and_mechanism": "one C atom bonds to the bare site", "bonds_to_form": ["C144–C11"]}, "outcome": "One saddle was found on the path.", "values": [{"quantity": "barrier", "definition": "The energy of the saddle less that of the path's start.", "eV": {"r²SCAN+rVV10": 0.55, "CCSD(T) on a cluster": 0.65, "HSE06-D3(BJ)": 0.6, "rev-vdW-DF2": 0.53, "RPBE": 0.93, "ωB97M-V": 0.7}, "agreement": "The slab's 4 methods with dispersion span 0.17 eV, or 31% of r²SCAN+rVV10's value.", "zero_point_term_to_add_eV": {"r²SCAN+rVV10": 0.0}}, {"quantity": "saddle's energy from the gas", "definition": "The energy of the saddle less that of the reactants apart. It's negative where the saddle lies below the gas's level.", "eV": {"r²SCAN+rVV10": 0.33, "CCSD(T) on a cluster": 0.4, "HSE06-D3(BJ)": 0.37, "rev-vdW-DF2": 0.32, "RPBE": 1.06, "ωB97M-V": 0.45}, "agreement": "The slab's 4 methods with dispersion agree on the sign, and span 0.13 eV, or 39% of r²SCAN+rVV10's value. RPBE, without dispersion, has the same sign as r²SCAN+rVV10.", "zero_point_term_to_add_eV": {"r²SCAN+rVV10": 0.04}}, {"quantity": "reverse barrier", "definition": "The energy of the saddle less that of the path's end.", "eV": {"r²SCAN+rVV10": 0.39, "CCSD(T) on a cluster": 0.52, "HSE06-D3(BJ)": 0.51, "rev-vdW-DF2": 0.28, "RPBE": 0.19, "ωB97M-V": 0.56}, "agreement": "The slab's 4 methods with dispersion span 0.28 eV, or 72% of r²SCAN+rVV10's value.", "zero_point_term_to_add_eV": {"r²SCAN+rVV10": -0.05}}, {"quantity": "largest rise", "definition": "Each method's own largest rise from one state to a later one, between the reactants and the products, among the states that it calculated. In r²SCAN+rVV10 it's from the path's start to the saddle.", "eV": {"r²SCAN+rVV10": 0.55, "CCSD(T) on a cluster": 0.65, "HSE06-D3(BJ)": 0.6, "rev-vdW-DF2": 0.53, "RPBE": 1.06, "ωB97M-V": 0.7}, "agreement": "The slab's 4 methods with dispersion span 0.17 eV, or 31% of r²SCAN+rVV10's value.", "zero_point_term_to_add_eV": {"r²SCAN+rVV10": 0.0}}, {"quantity": "adsorption energy", "definition": "The energy of the path's start less that of the reactants apart. It's negative where the gas binds, before it reacts. Only places near the reacting sites were searched.", "eV": {"r²SCAN+rVV10": -0.22, "CCSD(T) on a cluster": -0.25, "HSE06-D3(BJ)": -0.23, "rev-vdW-DF2": -0.21, "RPBE": 0.14, "ωB97M-V": -0.25}, "agreement": "The slab's 4 methods with dispersion agree on the sign, and span 0.04 eV, or 18% of r²SCAN+rVV10's value. RPBE, without dispersion, has the opposite sign to r²SCAN+rVV10.", "zero_point_term_to_add_eV": {"r²SCAN+rVV10": 0.04}}, {"quantity": "reaction energy", "definition": "The energy of the path's end less that of the reactants apart. It's negative where the step releases energy. The product is the minimum in which this path ends, and may not be the lowest.", "eV": {"r²SCAN+rVV10": -0.06, "CCSD(T) on a cluster": -0.11, "HSE06-D3(BJ)": -0.13, "rev-vdW-DF2": 0.04, "RPBE": 0.87, "ωB97M-V": -0.11}, "agreement": "The slab's 4 methods with dispersion disagree on the sign, and span 0.17 eV. RPBE, without dispersion, has the opposite sign to r²SCAN+rVV10.", "zero_point_term_to_add_eV": {"r²SCAN+rVV10": 0.09}}], "rate_constants": {"about": "log₁₀ of rates in s⁻¹ over one saddle at one site, by harmonic transition-state theory. Each takes its method's energies, and r²SCAN+rVV10's quantum vibrations of the atoms that the zero-point terms cover, with those under 50 cm⁻¹ raised to that. The spread is that of the methods with dispersion. It isn't the whole error, since tunnelling, other paths, anharmonic motion and the other atoms' entropy are left out. None is given where a barrier is too low for the theory, or from a molecule that the method binds by under 3kT. They haven't been checked against measurements, and aren't rates of growth or etching.", "tables": [{"of": "From the gas over the saddle. It's for a free site and an ideal gas at 1 Torr, and holds while adsorbed molecules mostly desorb again. None is given where they would mostly fill the site.", "rates": [{"celsius": 700, "log10_per_second": {"r²SCAN+rVV10": -0.1, "CCSD(T) on a cluster": -0.5, "HSE06-D3(BJ)": -0.4, "rev-vdW-DF2": -0.1, "RPBE": -3.9, "ωB97M-V": -0.8}, "spread_in_decades": 0.7}, {"celsius": 900, "log10_per_second": {"r²SCAN+rVV10": 0.3, "CCSD(T) on a cluster": 0.0, "HSE06-D3(BJ)": 0.1, "rev-vdW-DF2": 0.3, "RPBE": -2.8, "ωB97M-V": -0.2}, "spread_in_decades": 0.5}, {"celsius": 1100, "log10_per_second": {"r²SCAN+rVV10": 0.6, "CCSD(T) on a cluster": 0.4, "HSE06-D3(BJ)": 0.5, "rev-vdW-DF2": 0.7, "RPBE": -2.1, "ωB97M-V": 0.2}, "spread_in_decades": 0.5}]}, {"of": "Backwards from the path's end over the saddle.", "rates": [{"celsius": 700, "log10_per_second": {"r²SCAN+rVV10": 11.4, "CCSD(T) on a cluster": 10.7, "HSE06-D3(BJ)": 10.8, "rev-vdW-DF2": 11.9, "RPBE": 12.4, "ωB97M-V": 10.5}, "spread_in_decades": 1.4}, {"celsius": 900, "log10_per_second": {"r²SCAN+rVV10": 11.7, "CCSD(T) on a cluster": 11.2, "HSE06-D3(BJ)": 11.2, "rev-vdW-DF2": 12.2, "RPBE": null, "ωB97M-V": 11.0}, "spread_in_decades": 1.2}, {"celsius": 1100, "log10_per_second": {"r²SCAN+rVV10": 12.0, "CCSD(T) on a cluster": 11.5, "HSE06-D3(BJ)": 11.5, "rev-vdW-DF2": 12.4, "RPBE": null, "ωB97M-V": 11.3}, "spread_in_decades": 1.1}]}]}, "states": {"about": "All of these are r²SCAN+rVV10's, unless a key names another method. An atom's number is its place in the cell, and a bonded neighbour is any atom within about 1.3 times the sum of the covalent radii, which at a saddle can be a mere contact. Energies count from the surface before the step, with any arriving gas far away. An imaginary wavenumber is from DFT's curvature along a direction that the optimiser's model gave, so its size is a lower limit. Stiff vibrations are the harmonic ones above 1300 cm⁻¹, of the atoms around the reacting bonds alone. Atoms' moments are Hirshfeld's. A slab's gap and edges are those of the whole thin slab at its k-points, surface states and underside included, so they aren't the material's own. Those points omit Γ, so they can overstate even the slab's gap, and serve only to compare states. Where a molecule has no bound empty level, its LUMO is a state of its box. The dipole is the whole cell's, and is positive where its positive end is on top.", "in_order": [{"state": "the surface before the step", "is": "a minimum", "stiff_vibrations_per_cm": [1349, 1356, 3031, 3033], "bonded_neighbours_Å": {"C11": "C6 1.49, C7 1.49, C35 1.49"}, "bader_charges_e": {"C11": -0.08}, "moments_muB": {"cell": 1.0, "C11": 0.58}, "gap_eV": {"r²SCAN+rVV10": 2.33, "HSE06-D3(BJ)": 3.05}, "band_edges_from_the_vacuum_eV": {"r²SCAN+rVV10": {"highest_filled": -3.56, "lowest_empty": -1.23}, "HSE06-D3(BJ)": {"highest_filled": -4.0, "lowest_empty": -0.95}}, "dipole_e_Å": -0.08}, {"state": "the arriving gas", "is": "a molecule of C₂H₄", "stiff_vibrations_per_cm": [1384, 1472, 1683, 3119, 3139, 3196, 3226], "bonded_neighbours_Å": {"C144": "H146 1.08, H147 1.08, C145 1.32"}, "bader_charges_e": {"C144": -0.03}, "homo_lumo_gap_eV": {"r²SCAN+rVV10": 6.24, "HSE06-D3(BJ)": 7.1}}, {"state": "the path's start", "is": "a minimum", "energy_eV": -0.22, "lengths_Å": {"C144–C11": 3.27}, "bonded_neighbours_Å": {"C11": "C7 1.49, C6 1.49, C35 1.49", "C144": "H147 1.08, H146 1.08, C145 1.33"}, "bader_charges_e": {"C11": -0.08, "C144": -0.03, "sum over the atoms from the gas": 0.0}, "moments_muB": {"cell": 1.0, "C11": 0.56}, "gap_eV": {"r²SCAN+rVV10": 2.12, "HSE06-D3(BJ)": 2.87}, "dipole_e_Å": -0.13}, {"state": "the saddle", "is": "a saddle", "energy_eV": 0.33, "lengths_Å": {"C144–C11": 2.12}, "imaginary_wavenumber_per_cm": 428, "bonded_neighbours_Å": {"C11": "C7 1.50, C6 1.50, C35 1.54", "C144": "H147 1.08, H146 1.08, C145 1.39"}, "bader_charges_e": {"C11": -0.05, "C144": -0.01, "sum over the atoms from the gas": -0.08}, "moments_muB": {"cell": 1.0, "C145": 0.44, "C11": 0.31}, "gap_eV": {"r²SCAN+rVV10": 1.74, "HSE06-D3(BJ)": 2.33}, "dipole_e_Å": -0.19}, {"state": "the path's end", "is": "a minimum", "energy_eV": -0.06, "lengths_Å": {"C144–C11": 1.62}, "bonded_neighbours_Å": {"C11": "C7 1.53, C6 1.53, C35 1.60, C144 1.62", "C144": "H147 1.08, H146 1.09, C145 1.49, C11 1.62"}, "bader_charges_e": {"C11": 0.01, "C144": 0.06, "sum over the atoms from the gas": -0.04}, "moments_muB": {"cell": 1.0, "C145": 0.68}, "gap_eV": {"r²SCAN+rVV10": 2.17, "HSE06-D3(BJ)": 2.88}, "dipole_e_Å": -0.07}]}, "structures": {"about": "Positions in Å of the reacting groups and the atoms that hold them, with the vacuum along +z. The slab is periodic in its plane, so two bonded atoms may be printed a cell apart. The minima and saddles are r²SCAN+rVV10's.", "the path's start": "C6 3.78 2.71 10.63; C7 6.28 2.71 10.63; C11 5.03 3.51 10.53; C35 5.03 4.46 9.38; C144 5.00 3.79 13.79; C145 5.62 2.69 14.18; H146 3.94 3.80 13.57; H147 5.52 4.74 13.67; H148 5.10 1.75 14.30; H149 6.69 2.69 14.39", "the saddle": "C6 3.77 2.68 10.63; C7 6.29 2.68 10.62; C11 5.03 3.50 10.63; C35 5.03 4.46 9.43; C144 4.96 3.99 12.70; C145 5.57 2.99 13.45; H146 3.88 4.01 12.73; H147 5.41 4.97 12.74; H148 5.06 2.07 13.70; H149 6.62 3.05 13.71", "the path's end": "C6 3.76 2.66 10.62; C7 6.30 2.66 10.61; C11 5.03 3.50 10.73; C35 5.03 4.45 9.45; C144 4.98 3.95 12.29; C145 5.49 2.93 13.24; H146 3.94 4.14 12.54; H147 5.50 4.88 12.50; H148 4.87 2.09 13.55; H149 6.49 2.97 13.63"}, "run_times": ["relaxations with the learned potential PET-MAD and D3(BJ) (143 atoms): 50 s on 8 vCPUs (Intel Xeon).", "search for the step's paths with the learned potential PET-MAD and D3(BJ) (149 atoms): 2,523 s on 16 vCPUs (Intel Xeon).", "r²SCAN+rVV10 relaxation in our DFT code, with the learned potential PET-MAD choosing the steps, 2 runs (143 to 149 atoms): 141 to 293 s each on 16 vCPUs (AMD EPYC, Intel Xeon).", "r²SCAN+rVV10 single point in our DFT code, with a search for lower electronic states, 5 runs (143 to 149 atoms): 106 to 186 s each on 16 vCPUs (AMD EPYC 9755, Intel Xeon).", "r²SCAN+rVV10 relaxation of a molecule in our DFT code, with the learned potential PET-MAD choosing the steps (6 atoms): 15 s on 8 vCPUs (AMD EPYC).", "r²SCAN+rVV10 single point of a molecule in our DFT code, with a search for lower electronic states (6 atoms): 28 s on 8 vCPUs (AMD EPYC).", "r²SCAN+rVV10 search for saddles and their ends in our DFT code, with the learned potential PET-MAD choosing the steps (149 atoms): 1,654 s on 16 vCPUs (Intel Xeon).", "rev-vdW-DF2 single point of a molecule in our DFT code, with a search for lower electronic states (6 atoms): 9 s on 8 vCPUs (AMD EPYC).", "RPBE single point of a molecule in our DFT code, with a search for lower electronic states (6 atoms): 5 s on 8 vCPUs (AMD EPYC).", "HSE06-D3(BJ) single point of a molecule in our DFT code, with a search for lower electronic states (6 atoms): 13 s on 8 vCPUs (AMD EPYC).", "ωB97M-V single point of a molecule in our DFT code, with a search for lower electronic states (6 atoms): 30 s on 8 vCPUs (AMD EPYC).", "rev-vdW-DF2 single point in our DFT code, with a search for lower electronic states (143 atoms): 103 s on 16 vCPUs (Intel Xeon 6975P-C).", "RPBE single point in our DFT code, with a search for lower electronic states (143 atoms): 91 s on 16 vCPUs (Intel Xeon).", "HSE06-D3(BJ) single point in our DFT code, with a search for lower electronic states (143 atoms): 19 s on one H100.", "ωB97M-V single point in our DFT code, with a search for lower electronic states (143 atoms): 38 s on one H100.", "rev-vdW-DF2 single points on 3 structures in our DFT code, with a search for lower electronic states (149 atoms): 210 s on 16 vCPUs (AMD EPYC).", "RPBE single points on 3 structures in our DFT code, with a search for lower electronic states (149 atoms): 147 s on 16 vCPUs (AMD EPYC).", "HSE06-D3(BJ) single points on 3 structures in our DFT code, with a search for lower electronic states (149 atoms): 43 s on one H100.", "ωB97M-V single points on 3 structures in our DFT code, with a search for lower electronic states (149 atoms): 97 s on one H100.", "r²SCAN+rVV10 force constants by finite differences in our DFT code, 4 runs (143 to 149 atoms): 785 to 3,386 s each on 16 vCPUs (Intel Xeon, Intel Xeon 6975P-C).", "r²SCAN+rVV10 force constants by finite differences in our DFT code (6 atoms): 66 s on 8 vCPUs (AMD EPYC).", "single points of a molecule or a capped cluster in HSE06-D3(BJ), ωB97M-V, r²SCAN+rVV10, in a triple-zeta basis, in our DFT code, 5 runs (6 to 19 atoms): 3 to 19 s each on 8 vCPUs (AMD EPYC, Intel Xeon).", "CCSD(T) of a molecule or a capped cluster in a triple-zeta basis, with MP2 in a quadruple-zeta one, in our DFT code, 5 runs (6 to 19 atoms): 5 to 628 s each on 8 vCPUs (AMD EPYC, Intel Xeon)."]}